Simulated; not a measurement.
{"formula": "NaPu2F9", "space_group": "Cc", "property": "magnetic ground state among collinear orders", "method": {"name": "r²SCAN+U (U = 1 eV on Pu)", "program": "dft", "known_error": "Our tests don't give its error for the magnetic order of a compound of Np or Pu, and it can choose the wrong order, or give one to a crystal that really has none."}, "notes": ["The moments are spins alone, and a site's is that within a sphere whose radius is about 0.4 of its atom's shortest bond.", "A label such as Pu1 counts that element's sites, in the structure's order.", "The values with spin–orbit coupling rest on a further run, with no atom moved and the spins started along c. All the others leave it out. A small change in an actinide's spin doesn't show that the coupling matters little.", "The moments on plutonium are the spins alone, without the orbital moment, which opposes the spin and is usually as large or larger. The real moments on plutonium, and their order, may be quite different, or they may vanish."], "caution": "Some of these results are doubtful; see the notes after them.", "values": {"magnetic_order": "ferromagnetic", "kind_of_order_is_decided_in_this_method": false, "net_moment_μB_per_formula_unit": 8.0, "magnetisation_T": 0.57, "site_moments_μB": {"Pu1": 3.58, "Pu2": 3.57}, "with_spin_orbit": {"sizes_of_spin_moments_μB": {"Pu": 3.42}, "net_spin_moment_μB_per_formula_unit": 7.69}, "without_it_on_the_same_k_points": {"sizes_of_spin_moments_μB": {"Pu": 3.58}, "net_spin_moment_μB_per_formula_unit": 8.0}, "list_of_orders": [{"order": "spins opposed in none of the Pu1–Pu2 pairs at 3.79 Å, none at 3.86 Å, all at 4.49 Å, none of the Pu1–Pu1 pairs at 4.49 Å and none of the Pu2–Pu2 pairs at 4.49 Å", "energy_meV_per_magnetic_atom": -0.4}, {"order": "parallel spins", "energy_meV_per_magnetic_atom": 0}, {"order": "spins opposed in all of the Pu1–Pu2 pairs at 3.79 Å, all at 3.86 Å, all at 4.49 Å, none of the Pu1–Pu1 pairs at 4.49 Å and none of the Pu2–Pu2 pairs at 4.49 Å", "energy_meV_per_magnetic_atom": 0.5}, {"order": "spins opposed in all of the Pu1–Pu2 pairs at 3.79 Å, none at 3.86 Å, all at 4.49 Å, all of the Pu1–Pu1 pairs at 4.49 Å and all of the Pu2–Pu2 pairs at 4.49 Å", "energy_meV_per_magnetic_atom": 1.0}]}, "structure": {"cell": {"a": 11.447, "b": 6.833, "c": 8.639, "beta": 102.39}, "sites": [["Na", "4a", 0, 0.1025, 0], ["Pu", "4a", 0.1798, 0.4094, 0.4182], ["Pu", "4a", 0.2788, 0.0909, 0.7825], ["F", "4a", 0.119, 0.1158, 0.2793], ["F", "4a", 0.123, 0.1688, 0.5746], ["F", "4a", 0.1291, 0.2669, 0.8678], ["F", "4a", 0.1516, 0.454, 0.1482], ["F", "4a", 0.3018, 0.048, 0.0508], ["F", "4a", 0.3297, 0.2292, 0.3395], ["F", "4a", 0.3366, 0.3278, 0.6222], ["F", "4a", 0.3374, 0.3885, 0.9128], ["F", "4a", 0.4791, 0.0757, 0.8508]], "relaxed_in": "r²SCAN+U (U = 1 eV on Pu)", "starting_structure": "a guess, made by putting other elements into another crystal's structure, and relaxing or resizing it with learned potentials"}, "ground_state": {"method": "r²SCAN+U", "program": "dft", "energy_above_hull_meV_per_atom": 0}, "notes_on_the_results": {"notes": ["By their coarse meshes of k-points, the list's energies can be several meV off.", "The magnetic order is undecided, since the lowest states are too close to rank with confidence. One of them has opposed spins and no net moment, and the values are for another. The pairs that F bridges at over 140° are Pu–F–Pu at 4.49 Å (157 to 175°).", "No state is clearly lower than this one, of those found from 13 collinear starts. The list's distances and energies, per Pu, are from rougher runs with fewer k-points, on the structure relaxed from parallel spins. With the full k-points, and relaxed only where that promised a gain, the best other state lies 0.5 meV per Pu lower. That is so slight that parallel spins are shown by convention. The gap depends on the order: in r²SCAN+U and on the same k-points, another state, with opposed spins and no net moment, has a gap that is 0.07 eV wider. In the rougher runs, an opposed order at +1.0 meV per Pu has a gap in r²SCAN+U that is 0.20 eV wider than parallel spins'. The list leaves out further states, from +0.8 up.", "The electrons with a U may settle in several states, and this is the lowest that a search found in this cell. A run that starts from free atoms' orbitals, with high parallel spins, ends instead in another insulating state. That lies 3 meV per atom above the lowest state that a search of the orbitals finds, with both on a starting guess that a learned potential had relaxed and DFT hadn't."]}}